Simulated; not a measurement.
{"formula": "MgCd3Te4", "space_group": "P-43m", "property": "electronic permittivity and Born charges", "method": {"name": "HSE06 perturbation theory, with the ions held, on the structure from r²SCAN+rVV10", "program": "dft", "known_error": "In our tests of HSE06 on 19 crystals without moments, the electronic permittivity was typically 2% from the measured one, and at worst 35% too low."}, "notes": ["The indices and the reflectance, at normal incidence, hold well below the gap and above the vibrations, and the polarisability is by Clausius and Mossotti's relation.", "Tensors have x along a and y in the plane of a and b, and a Born tensor is that of the atom at its site's listed position, with a row for each direction of the field.", "The structure's stability wasn't tested in HSE06.", "The values leave out spin–orbit coupling.", "The remaining notes are on the crystal's structure and ground state.", "The gap in r²SCAN+rVV10 is typically 20 to 30% too narrow, by our tests.", "With spin–orbit coupling a gap in r²SCAN+rVV10 is usually too narrow, so it needn't be nearer the real one than the gap without."], "structure": {"cell": {"a": 6.496}, "sites": [["Mg", "1a", 0, 0, 0], ["Cd", "3c", 0, 0.5, 0.5], ["Te", "4e", 0.2472, 0.2472, 0.2472]], "relaxed_in": "r²SCAN+rVV10", "starting_structure": "an ordered model of a disordered alloy, made by putting other elements into a structure from the Materials Project or the Crystallography Open Database and relaxing it with the learned potential PET-OMat"}, "values": {"electronic_permittivity": 6.43, "refractive_index": 2.54, "principal_refractive_indices": [2.536, 2.536, 2.536], "birefringence": 0.0, "reflectance_below_the_gap": 0.189, "electronic_polarisability_Å3_per_formula_unit": 42.2, "electronic_permittivity_tensor": [[6.43, 0, 0], [0, 6.43, 0], [0, 0, 6.43]], "born_charges_e": [{"site": "Mg", "mean": 1.88}, {"site": "Cd", "mean": 2.17, "tensor": [[2.26, 0, 0], [0, 2.13, 0], [0, 0, 2.13]]}, {"site": "Te", "mean": -2.1, "tensor": [[-2.1, 0.05, 0.05], [0.05, -2.1, 0.05], [0.05, 0.05, -2.1]]}]}, "ground_state": {"method": "r²SCAN+rVV10", "program": "dft", "energy_above_hull_meV_per_atom": 2, "magnetic_order": "none"}, "run_times": {"this_property": ["HSE06 single point (8 atoms, 3×3×3 k-mesh): 16 s on 16 vCPUs (AMD EPYC).", "HSE06 DFPT permittivity and Born charges with their ground state (8 atoms, 3×3×3 k-mesh, 10×10×10 k-mesh for the field's response in a reduced basis, 2×2×2 k-mesh for the exact exchange in that response): 11 min on 32 vCPUs (Intel Xeon).", "Together these used 6.2 vCPU-hours."]}}